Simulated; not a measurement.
{"formula": "RuRh6Pd", "space_group": "P4/mmm", "property": "Mössbauer parameters", "of": {"nucleus": "99Ru"}, "method": {"name": "r²SCAN", "program": "dft", "known_error": "In our tests its isomer shifts missed 11 measured ones by 0.06 mm/s on average, of a range of 1.9."}, "notes": ["The parameters are for atoms at rest. Velocities are for the γ ray of 89.4 keV. The coupling is eQVzz, for the excited level's tabulated quadrupole moment Q of +231 mb (Stone, IAEA, INDC(NDS)-0833, 2021).", "The isomer shift is against Ru metal, from the density at the nucleus by a straight line that is fitted to the measured shifts of 11 sites. Four of those are complex ions, which we calculated in salts of our own choice. We haven't compared this nucleus's calculated couplings with measured ones."], "values": {"sites": {"Ru": {"isomer_shift_mm_per_s": -0.06, "quadrupole_coupling_mm_per_s": -0.06, "Vzz_1e21_V_per_m2": -0.76, "asymmetry": 0, "Vzz_axis": "along c"}}}, "structure": {"cell": {"a": 3.805, "c": 7.64}, "sites": [["Ru", "1a", 0, 0, 0], ["Rh", "1c", 0.5, 0.5, 0], ["Rh", "1d", 0.5, 0.5, 0.5], ["Rh", "4i", 0, 0.5, 0.2434], ["Pd", "1b", 0, 0, 0.5]], "relaxed_in": "r²SCAN", "starting_structure": "a calculated one from the Alexandria database"}, "ground_state": {"method": "r²SCAN", "program": "dft", "energy_above_hull_meV_per_atom": 34, "magnetic_order": "none"}, "notes_on_the_results": {"notes": ["By Löwdin's projections, Ru's d orbitals hold 7.14 electrons, and dxy + dx²−y² − (dxz + dyz)/2 − dz² is +0.01, with z along the axis of Vzz. These counts move charge from anions to cations, so they compare only between sites with like neighbours, and to about 0.03 electron. A positive imbalance makes Vzz more positive, but uneven p orbitals, which aren't counted, often outweigh it."]}, "run_times": {"this_property": ["r²SCAN single point with electric field gradients (8 atoms, 3,584 k-points): 19 s on 16 vCPUs (AMD EPYC).", "r²SCAN single point with electric field gradients (8 atoms, 1,690 k-points): 26 s on 4 vCPUs (AMD EPYC).", "r²SCAN single point (8 atoms, 810 k-points): 28 s on 4 vCPUs (AMD EPYC).", "Together these used 8.7 vCPU-minutes."]}}